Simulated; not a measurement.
{"property": "adsorption energy beyond DFT", "adsorbate": "CO", "adsorbate_name": "carbon monoxide", "adsorbate_formula": "CO", "surface": "Ru(0001), with a full layer of H in fcc hollows", "series": ["Adsorption of light diatomic gases on Ru(0001), with a full layer of H in fcc hollows, changing the molecule", "Adsorption of CO on Ru(0001), changing how the surface is ended"], "definition": "The energy of the slab with one adsorbate, less those of the relaxed clean slab and the free adsorbate, so that a negative one means binding. It has no zero-point, thermal or spin–orbit term.", "slab": "The slab was cut from the bulk crystal, with 4 atomic layers. The lowest 2 are held at the bulk's places. Its cell has 64 Ru and 16 H, and one adsorbate on one side, which is 0.99 per nm².", "structures": "A value beyond DFT is from single points on r²SCAN+rVV10's lattice and structures, and not at its own minimum. The structure with the adsorbate is the lowest found in which it stays whole, from poses that learned potentials proposed. Its C is bonded to 1 Ru of the surface.", "methods": {"RPA": "Exact exchange and the RPA's correlation on PBEsol's orbitals, with PAW, cutoffs of 570 eV for the orbitals and 200 eV for the response, and the DFT code's own corrections for that cutoff and for the mesh. It takes the whole slab, without spin, in a cell 22 Å high, with a shifted 2×2 mesh, and the free adsorbate in a box. The slab has Fermi–Dirac smearing of 0.1 eV.", "the functionals": "Plane-wave PAW DFT, with a dipole correction and Gaussian smearing of 0.2 eV, extrapolated to none. r²SCAN+rVV10 relaxed the slabs at a cutoff of 570 eV with a shifted 2×2 mesh, and their energies are single points with a shifted 3×3 mesh. rev-vdW-DF2, vdW-DF2 and RPBE each relaxed the lowest structure and its references again, with no search of its own (so a looser form may be lower in it) and with the slab scaled to its own lattice, at 510 eV (570 for vdW-DF2). The free adsorbate is in a box, at Γ with 0.01 eV of smearing. The DFT code's cutoffs are the middle of a smooth edge, and its single points have its search for lower electronic states. The slab's runs have no spin."}, "known_errors": {"beyond DFT": "This sort of face and adsorbate is unchecked against measurements. Against 14 measured energies of H, O, I, CH₃, CO and NO on late transition metals, RPA erred by 0.12 eV (6%) on average, which met our marks; r²SCAN+rVV10 erred by 0.54 eV (27%) in the same cases. In tests of convergence alone, a finer mesh or a higher response cutoff moved the RPA by 0.01 eV (1%) on average.", "the functionals": "This sort of face wasn't checked against measurements. On others r²SCAN+rVV10 mostly bound small adsorbates too strongly, with mean errors of 23% for atoms, radicals and CO on bare metals, 31% for other molecules there and 41% on bare conducting compounds. Against the RPA on its own structures, on Cu, Ru, Mo and TiN, r²SCAN+rVV10 bound molecules more strongly by 0.42 eV on average (44%, in 38 cases), and atoms and radicals by 0.45 eV (12%, in 17). rev-vdW-DF2 did so by 21% and 13%. In 70 random cases, two searches that were at least as thorough as this one differed by over 0.05 eV in five (by up to 1.2 eV, or about 50%), and in a sixth only one of them found a minimum with the molecule whole. So a lower structure is missed in a few per cent or more. In 25 cases, 1.3 to 2 times the area moved the energy by 0.02 eV on average (1%), and 0.19 at most. On ten metallic faces two more held layers moved CO's and O's energies by 0.06 eV on average (2%), and by 0.13 at most."}, "adsorption_energy_eV": {"RPA": -0.28, "r²SCAN+rVV10": -0.9, "rev-vdW-DF2": -0.79, "vdW-DF2": -0.47, "RPBE": -0.5}, "agreement": "All the methods agree on the sign.", "structure": {"about": "In Å, from the slab's nearest atom, with z along the outward normal.", "cell_ang": [[10.788, 0.0, 0.0], [-5.394, 9.343, 0.0], [0.0, 0.0, 24.0]], "adsorbate": ["C -0.01 0.01 1.84", "O -0.01 0.01 2.99"], "nearest_atoms_of_the_slab": ["Ru 0.00 0.00 0.00", "H 0.00 1.73 0.57", "H -1.50 -0.87 0.57", "H 1.49 -0.86 0.57", "H -2.71 1.56 0.55", "H 2.70 1.56 0.55", "H 0.00 -3.12 0.55", "Ru -1.36 2.36 -0.49", "Ru -2.72 0.00 -0.49", "Ru 1.36 2.35 -0.49", "Ru -1.36 -2.36 -0.49", "Ru 2.72 0.00 -0.50", "Ru 1.35 -2.35 -0.50"]}, "run_times": ["the RPA on PBEsol's orbitals, in the DFT code, 2 runs (80 to 82 atoms): 154 to 159 s each on one H200.", "the RPA on PBEsol's orbitals, for the free adsorbate, in the DFT code (2 atoms): 14 s on one H200."]}